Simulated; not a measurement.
{"material": "amorphous Si₆₄N₃₆ at 2.550 g/cm³", "nominal_atomic_percent": {"N": 36.0, "Si": 64.0}, "how_its_cells_were_made": "Learned potentials (NEPs) cooled 6 melts of about 100 atoms (starting temperature 2900 to 3500 K) at 5.8 to 24 K/ps, at the stated density. Of several coolings of each, the amorphous one of lowest energy was annealed by the learned potential PET-MAD. The amorphous ones were 6 from NEP89. VASP, in r²SCAN+rVV10 without spin, then relaxed each glass's atoms at 0 K. Springs hindered gas molecules from forming while it was hot. The density is an input. So fast a quench leaves far more dangling bonds than a real film has, and the composition may really crystallise or unmix.", "cell": "Number 3 of 6. One cell's values scatter about the glass's.", "atoms_in_the_cell": {"N": 36, "Si": 64}, "structure": {"method": "A learned potential's quench, last relaxed in r²SCAN+rVV10 by our DFT code.", "cubic_cell_side_angstrom": 11.444, "positions_angstrom": {"N": [[4.25, 6.03, 0.19], [1.79, 11.05, 0.92], [10.68, 0.69, 1.38], [4.61, 11.08, 4.89], [4.77, 7.39, 9.64], [6.19, 6.83, 2.73], [5.92, 0.1, 11.33], [7.09, 5.8, 10.41], [4.27, 2.61, 4.76], [1.53, 8.16, 1.09], [3.5, 1.02, 2.64], [2.38, 11.01, 8.32], [2.07, 8.21, 8.15], [1.62, 5.33, 1.01], [5.45, 4.12, 7.08], [4.79, 5.43, 4.69], [3.14, 9.59, 2.97], [1.13, 6.69, 10.14], [3.39, 6.82, 2.68], [10.67, 7.71, 8.37], [6.25, 6.92, 6.76], [0.45, 0.87, 10.28], [3.58, 6.0, 7.26], [3.57, 9.32, 11.29], [0.93, 10.94, 3.53], [2.41, 9.7, 5.69], [1.0, 8.08, 3.91], [3.7, 3.97, 2.33], [4.7, 8.23, 4.82], [6.36, 1.29, 3.67], [4.42, 8.85, 7.58], [4.2, 2.39, 0.04], [11.14, 11.22, 7.79], [8.8, 5.54, 8.2], [1.56, 2.41, 1.08], [0.79, 9.54, 10.13]], "Si": [[0.6, 3.9, 1.21], [4.28, 2.92, 6.44], [1.86, 9.54, 0.09], [7.58, 10.85, 11.43], [3.74, 9.65, 4.57], [2.44, 4.55, 6.94], [0.79, 11.03, 9.15], [7.55, 9.82, 2.06], [1.53, 3.33, 8.71], [7.87, 9.19, 9.51], [4.67, 10.54, 10.59], [8.24, 4.67, 9.62], [5.56, 1.08, 7.59], [3.47, 2.58, 9.82], [10.52, 5.97, 8.0], [3.55, 7.37, 8.24], [4.78, 6.88, 3.72], [8.92, 5.06, 1.67], [0.75, 0.93, 0.53], [5.64, 8.49, 6.27], [7.77, 2.9, 1.35], [9.52, 0.23, 4.72], [9.21, 7.86, 4.36], [7.78, 6.27, 3.32], [10.8, 4.67, 2.99], [5.92, 1.89, 11.34], [5.58, 8.97, 9.1], [10.49, 10.22, 6.36], [0.44, 5.13, 9.6], [10.34, 4.06, 10.88], [10.41, 1.89, 9.97], [4.77, 3.94, 3.74], [0.7, 8.06, 9.19], [0.79, 6.75, 0.39], [2.22, 8.11, 2.68], [7.99, 6.42, 6.84], [10.26, 3.91, 5.09], [3.75, 0.43, 8.98], [2.72, 9.62, 7.36], [8.06, 4.72, 5.04], [6.38, 7.96, 1.37], [3.28, 5.47, 1.53], [5.35, 5.72, 10.25], [4.44, 7.81, 0.0], [10.77, 11.09, 2.81], [9.9, 7.06, 0.74], [5.07, 5.64, 6.4], [7.37, 11.31, 3.97], [9.31, 2.09, 6.09], [7.85, 7.31, 11.01], [6.93, 2.98, 3.55], [9.7, 8.94, 2.32], [2.38, 11.09, 2.54], [0.3, 5.39, 6.08], [10.83, 1.55, 7.71], [4.66, 1.1, 3.97], [3.26, 2.42, 1.54], [9.31, 8.5, 7.59], [5.22, 3.85, 8.84], [9.21, 1.14, 0.44], [6.98, 2.41, 9.26], [11.29, 6.76, 4.23], [0.89, 9.64, 4.81], [6.13, 10.82, 5.86]]}}, "density": {"method": "It's an input.", "g_per_cm3": 2.55}, "pressure": {"method": "The static pressure at that density, in r²SCAN+rVV10 by our DFT code.", "known_error": "It was within 1.5 GPa of VASP's in 19 films. It depends on the quench, and isn't a prediction of a deposited film's stress.", "gpa": -3.5}, "thermal_conductivity": {"method": "Calculated by the harmonic theory of Allen and Feldman, in r²SCAN+rVV10 without spin, by our plane-wave PAW DFT code. That relaxed the cell's atoms again at its volume, to 0.003 eV/Å, and found its force constants by perturbation theory, at 500 eV and the k-point (¼, ¼, ¼). They were interpolated to 4×4×4 wavevectors. The long-ranged forces of the Born charges are left out in this cell, and the levels there are smeared by 0.05 eV. A mode's diffusivity sums its couplings to the others by the heat flux, and we gave that sum's delta function a Gaussian's standard deviation of 1.4 meV, which is four spacings of the lower half of the modes. The modes have Bose–Einstein statistics, and the structure is frozen at every temperature. Anharmonicity, the long free paths of sound waves, any electrons' heat and a film's interfaces are left out.", "known_error": "It failed its check, and can read far too low. For 17 films of silicon nitride, silicon and carbon at room temperature, it gave a median 0.7 of the measured value, and 0.4 to 1.0 for eight in ten. It told them apart no better than one constant does. Hydrogenated silicon came out at a third of the measured value, and a bulk diamond-like carbon at under a tenth. Three carbon films read 0.8 to 1.5 at room temperature, and 0.4 to 0.9 at 100 K.", "cautions": ["Some of these results are doubtful; see the notes after them."], "at_300_k_w_per_m_k": 0.891, "along_x_y_and_z_at_300_k_w_per_m_k": [0.764, 0.97, 0.94], "by_temperature_w_per_m_k": {"100 K": 0.435, "150 K": 0.628, "200 K": 0.754, "250 K": 0.836, "300 K": 0.891, "400 K": 0.958, "500 K": 0.994, "600 K": 1.02}, "notes_on_the_results": {"cautions": ["In this cell, halving or doubling the Gaussian changes the value at 100 K by 15%.", "Its response to a field was very uneven, or off by over 10% by the program's estimate, so it was run again without the field."]}}, "run_times": ["r²SCAN+rVV10 relaxation, perturbation theory with a field and Allen–Feldman sums in our DFT code (100 atoms): 681 s on 16 vCPUs (AMD EPYC).", "r²SCAN+rVV10 relaxation, perturbation theory and Allen–Feldman sums in our DFT code (100 atoms): 568 s on 16 vCPUs (AMD EPYC)."]}